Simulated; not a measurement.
{"step": "Ni(PF3)4* → Ni(PF3)3* + PF3*", "covered_by": "PF3*, 3 in the cell, or 1.8 a nm²", "face": "NiAl(110)", "about": "Part of a network of reactions for the thermal atomic layer deposition of NiAl on itself. The slab was cut from the crystal at rev-vdW-DF2's lattice (a = 2.881 Å), and is 6.2 Å thick, with its lowest 50% of atoms held and Al and Ni outermost. In rev-vdW-DF2 it had the lowest surface energy of 8 endings of 5 low-index faces that aren't polar, each in its smallest cell, at chemical potentials midway between those of the film's equilibria with its two neighbouring solids. In rev-vdW-DF2's tests of this slab with Cl, CO and an adatom, a finer k-mesh than the energies' moved an energy of adsorption by up to 0.02 eV (1.2%), a wider cell (where the site was the same) by 0.01 eV (1.1%), and more held layers by 0.04 eV (2.9%), where the percentages are of those energies' mean size.", "method": "Plane-wave PAW DFT in our DFT code. rev-vdW-DF2 made the structures and vibrations, from starts that learned potentials proposed, and r²SCAN+rVV10, optB88-vdW and RPBE are single points on those structures. optB88-vdW is close kin to rev-vdW-DF2, so their agreement shows little. RPBE has no dispersion, so it binds large fragments too weakly, to the slab and to each other. A star marks what is adsorbed. Energies are electronic, with no zero-point energy unless they say so. PET-MAD ran with D3 dispersion. The slab is Al56Ni56, with its lowest 56 atoms held, in a cell of 1.64 nm² by 27.5 Å, with a dipole correction. Its k-mesh is 2×2 shifted for structures and 3×3 for energies, which are extrapolated from a Gaussian smearing of 0.2 eV. Each energy had a search for lower electronic states. rev-vdW-DF2's also tested for a magnet, and the other methods have spin only where it found one. In a bond or a structure the slab's atoms are marked (s) and the layer's (l), and z is from the slab's highest atom under the layer alone. Atoms count as bonded within 1.22 times the sum of their covalent radii plus 0.1 Å, and hollows of different stacking aren't told apart. Wavenumbers are with the slab held still, so by the reduced mass the stretch of a bond to one of its atoms is too low, by up to about half where that atom is much the lighter. The layer is held still too, so the stretch of a heavy atom's bond to one of its light atoms can be several times too low. The layer's copies are spectators, and whatever the equation names is added to them. Every structure has that same count, which stay whole on the slab but are arranged anew, and its energy is taken against the layer alone, as its own search arranged it, which needn't be the lowest way. What is added can squeeze the spectators into the rest of a small cell, which can cost more than on a wide face at this coverage. Only a metal atom that is added, bare or in a complex, may bond to spectators, and not if one of its ligands is their like. Any other bond to one counts as another species, and so as another step. Whether such a layer would form, or last at a process's temperature, isn't tested here. Each reactant and product is at its lowest found, in a cell of its own with the whole layer. But Ni(PF3)4* was sought by landing the free molecule, so a lower form may lie behind a barrier. A path may pass through such a form, and the values still count from the given one.", "the_layer_alone_in_rev-vdW-DF2": {"copies_by_their_bonds": {"P to 1 Ni": 3}}, "search": "The learned potential PET-MAD began 36 scans and 80 guesses with the bonds half made, tried tops in 128 further arrangements of the spectators, and refined the lowest. DFT tried 3 of its lowest paths, and a lower one may exist. Moves between sites, of the spectators too, are taken to be faster than the step.", "known_errors": ["Against 15 barriers of small molecules on Ru, Rh, Ir and NiAl, derived from measurements (three are those of functionals that match molecular beams, one of them RPBE), the mean absolute error was 0.41 eV (46% of the mean size) in rev-vdW-DF2, 0.50 (55%) in r²SCAN+rVV10, 0.35 (39%) in optB88-vdW and 0.16 (18%) in RPBE. On average rev-vdW-DF2 put the 7 from the gas 0.56 eV (77%) too low, the 5 splittings on the surface 0.29 eV (31%) too low and the 3 recombinations 0.28 eV (22%) too high. In rev-vdW-DF2, 29 differences between them of over 0.2 eV (0.87 on average) were 58% off, and 86% had the right sign. So rev-vdW-DF2 missed our pass mark (0.2 eV and 25%, with differences under 50% off and 85% right in sign). RPBE met it. Trends between faces are barely tested. No measured case had a halogen, a precursor or a large ligand, or was on Mo or a silicide.", "In all 26 whole reactions that were checked against tabulated enthalpies (of metal halides, carbonyls and RuO₄), all four methods put the way from the gaseous precursor to the film too far uphill, by a mean 1.6 to 1.9 eV a molecule (47% to 57% of the mean size). Their spread doesn't show this error, and how it's shared among the steps is unknown.", "That check is of clean faces. Among spectators only two values were checked, water's binding among O on Ru and CO's barrier to burning among O on Rh (with 0.44 of a layer, against the measured 0.5), and the mean absolute error was 0.18 eV (20% of the mean size) in rev-vdW-DF2, 0.33 (37%) in r²SCAN+rVV10, 0.18 (21%) in optB88-vdW and 0.27 (30%) in RPBE. These are too few for a pass.", "A lower arrangement may exist. A fragment that is no step's reactant has seldom had such a start.", "Of 161 random states and tops on covered faces, a search twice as long from another seed found one lower by over 0.1 eV for 29 (18%), by 1.12 eV at most, and only a higher one for 25. It found one for 1 of the 2 that had none.", "In 14 random cases with no spin in the narrower cells, VASP's r²SCAN+rVV10 gave the saddles' heights over their two ends within 0.008 eV of this program's on average (1.0% of their mean size), and 0.04 eV at worst."], "outcome": "The top is a saddle that was converged on DFT's forces, with a negative curvature along its mode. DFT relaxations from its two sides gave the structures before and after it. Those could stop at 0.05 eV/Å, so either may be a shelf and no true minimum.", "top_above_the_reactants_eV": {"covered": {"rev-vdW-DF2": 1.27, "r²SCAN+rVV10": 1.56, "optB88-vdW": 1.16, "RPBE": 1.23, "range": "0.40 eV, 31% of their mean size (0.40 eV without RPBE)"}, "clean": {"rev-vdW-DF2": 1.29, "r²SCAN+rVV10": 1.52, "optB88-vdW": 1.2, "RPBE": 1.47}}, "top_above_the_free_molecule_eV": {"covered": {"rev-vdW-DF2": 0.7, "r²SCAN+rVV10": 0.89, "optB88-vdW": 0.34, "RPBE": 1.46, "range": "1.12 eV, 132% of their mean size (0.55 eV without RPBE)", "signs": "agree"}, "clean": {"rev-vdW-DF2": 0.84, "r²SCAN+rVV10": 1.01, "optB88-vdW": 0.57, "RPBE": 1.66}}, "rise_of_the_top_from_the_clean_face_eV": {"rev-vdW-DF2": -0.15, "r²SCAN+rVV10": -0.11, "optB88-vdW": -0.23, "RPBE": -0.19, "range": "0.12 eV, 71% of their mean size (0.12 eV without RPBE)", "signs": "agree"}, "rates": {"about": "By transition-state theory, at kT/h over the highest in free energy of the top and the two sides, with no tunnelling, diffusion or count of equivalent paths. Where two fragments meet, a constant is per site, and is to be multiplied by both coverages. The adsorbate's atoms vibrate harmonically on a rigid slab, with imaginary modes and those under 50 cm⁻¹ raised to that, which understates the entropy of what is loosely bound. They leave out the layer's own vibrations and the entropy of its arrangements. The products apart have no energy here, so no rise to them is counted.", "°C": [200, 300, 400], "forward": {"rev-vdW-DF2_zero_point_change_to_the_top_eV": -0.06, "rev-vdW-DF2_prefactor_over_the_top_at_300_°C_per_s": "8.3e+13", "log10_rate_constant_per_s": {"rev-vdW-DF2": [1.0, 3.3, 4.9], "r²SCAN+rVV10": [-2.2, 0.7, 2.7], "optB88-vdW": [2.0, 4.2, 5.7], "RPBE": [1.4, 3.6, 5.2], "range": [4.2, 3.5, 3.0], "range_without_RPBE": [4.2, 3.5, 3.0]}}, "from_the_gas": {"about": "Of an ideal gas that is trapped at every collision, and then either leaves or takes this step, on 15 sites a nm². It assumes a free way to where the path begins, which may be a ready hole in the layer, so the real chance may be orders of magnitude lower.", "collisions_per_site_and_s_at_10_Pa": [4000.0, 3600.0, 3300.0], "log10_chance_per_collision_if_the_way_in_is_free": {"rev-vdW-DF2": [-10.7, -9.2, -8.1], "r²SCAN+rVV10": [-12.7, -10.9, -9.6], "optB88-vdW": [-6.9, -6.1, -5.5], "RPBE": [-18.8, -15.9, -13.9], "range": [11.9, 9.8, 8.4], "range_without_RPBE": [5.8, 4.8, 4.1]}}}, "in_rev-vdW-DF2": {"apart": {"Ni(PF3)4*": "it lies clear of the slab"}, "along_the_path": {"before": {"eV_against_the_top_on_the_structures_mesh": -1.24, "parting_Ni1–P11_Å": 2.1, "bonded": "it lies clear of the slab"}, "top": {"eV_against_the_top_on_the_structures_mesh": 0.0, "parting_Ni1–P11_Å": 3.54, "bonded": "it lies clear of the slab"}, "after": {"eV_against_the_top_on_the_structures_mesh": -0.08, "parting_Ni1–P11_Å": 4.72, "bonded": "it lies clear of the slab"}}, "at_the_top": {"bonds_to_the_slab_Å": "none, and the nearest contact is 3.18 Å", "own_bonds_Å": {"Ni1–P3": 2.08, "F2–P3": 1.59, "P3–F4": 1.58, "P3–F5": 1.59, "Ni1–P7": 2.08, "F6–P7": 1.58, "P7–F8": 1.58, "P7–F9": 1.59, "F10–P11": 1.59, "P11–F12": 1.59, "P11–F13": 1.59, "Ni1–P15": 2.09, "F14–P15": 1.58, "P15–F16": 1.58, "P15–F17": 1.58}, "bader_charge_e": -0.14, "bader_charges_e": {"Ni1": 0.08, "F2": -0.82, "P3": 2.33, "F4": -0.79, "F5": -0.81, "F6": -0.8, "P7": 2.33, "F8": -0.79, "F9": -0.81, "F10": -0.79, "P11": 2.34, "F12": -0.81, "F13": -0.8, "F14": -0.79, "P15": 2.36, "F16": -0.79, "F17": -0.79}, "work_function_eV": {"the_layer_alone": 5.09, "with_it": 5.22}, "wavenumbers_cm-1": "38i 5 8 14 22 22 26 28 32 36 37 42 47 53 53 56 64 79 137 146 152 190 200 201 245 304 313 316 328 331 339 344 349 352 357 449 477 479 496 772 773 790 792 799 806 809 817 821 833 838 876", "to_the_nearest_spectators_Å": ["F2–F(l) 3.05", "Ni1–F(l) 3.53", "F6–F(l) 3.59"], "structure_Å": "Ni1 0.00 0.00 4.50; F2 2.16 -1.88 3.02; P3 0.87 -1.81 3.95; F4 1.47 -2.62 5.16; F5 0.07 -2.99 3.26; F6 2.49 1.73 3.50; P7 1.07 1.76 4.20; F8 1.52 2.55 5.50; F9 0.46 2.98 3.39; F10 -2.93 2.21 5.13; P11 -2.82 1.93 3.57; F12 -2.89 3.45 3.11; F13 -4.35 1.55 3.33; F14 -0.68 -1.38 7.21; P15 -1.15 -0.23 6.23; F16 -2.68 -0.61 6.13; F17 -1.26 0.92 7.31; F(l) 4.89 -0.51 2.87; F(l) -2.68 -1.69 2.94; F(l) 5.96 2.42 2.86"}}, "notes": ["In RPBE the reactant lies above the free molecule at this structure, so barriers and rates from that state mean little there."], "run_times": ["a search for a fragment's layers with the learned potential PET-MAD (168 atoms): 5,072 s on 16 vCPUs (AMD EPYC).", "anneals by molecular dynamics, and relaxations with a learned potential, and not DFT (124 atoms): 51 s on one shared H100.", "relaxations with a learned potential, and not DFT (124 atoms): 1 s on one shared H100.", "rev-vdW-DF2 relaxation of a slab in our DFT code, 4 runs (124 atoms): 134 to 154 s each on 16 vCPUs (AMD EPYC, Intel Xeon).", "rev-vdW-DF2 single point on a slab in our DFT code, with a search for lower electronic states, 4 runs (124 to 141 atoms): 112 to 753 s each on 16 vCPUs (AMD EPYC, Intel Xeon).", "a search for a fragment's poses with the learned potential PET-MAD (129 atoms): 762 s on 16 vCPUs (AMD EPYC).", "a search for a step's saddles with the learned potential PET-MAD, 2 runs (129 to 141 atoms): 6,511 to 6,916 s each on 16 vCPUs (AMD EPYC).", "a search for a fragment's poses among spectators with the learned potential PET-MAD (141 atoms): 525 s on 16 vCPUs (AMD EPYC).", "rev-vdW-DF2 search for a saddle and its ends in our DFT code, with the learned potential PET-MAD choosing the steps (141 atoms): 2,526 s on 16 vCPUs (AMD EPYC).", "r²SCAN+rVV10 single point on a slab in our DFT code, with a search for lower electronic states, 2 runs (124 to 141 atoms): 388 to 413 s each on 16 vCPUs (AMD EPYC).", "optB88-vdW single point on a slab in our DFT code, with a search for lower electronic states, 2 runs (124 to 141 atoms): 110 to 470 s each on 16 vCPUs (Intel Xeon).", "RPBE single point on a slab in our DFT code, with a search for lower electronic states, 2 runs (124 to 141 atoms): 96 to 145 s each on 16 vCPUs (AMD EPYC, Intel Xeon).", "rev-vdW-DF2 force constants of an adsorbate by finite differences in our DFT code, 3 runs (141 atoms): 1,486 to 2,232 s each on 16 vCPUs (AMD EPYC, Intel Xeon)."]}